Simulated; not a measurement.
{"formula": "CuHg2BS4", "space_group": "I-4", "property": "lattice thermal conductivity", "of": {"temperature_K": 300}, "method": {"name": "the phonons' Boltzmann equation with three-phonon, four-phonon and isotope scattering, and wave-like tunnelling between branches, on forces from r²SCAN", "program": "The DFT code, phono3py 4.13 and FourPhonon 1.3, with our own scripts for the force constants", "known_error": "In our test of r²SCAN near 300 K on 7 crystals with such strongly damped phonons, it was typically a factor of 1.4 from the measured value, and mostly too low."}, "notes": ["The crystal is taken as perfectly ordered, and any mixing of its elements on one kind of site, as in a solid solution, would usually lower the conductivity, and greatly if their masses differ widely.", "The conductivity is a mean over directions, for the perfect lattice as it is at 0 K, whether or not that survives to this temperature.", "The force constants were fitted to the forces in 178 randomly displaced supercells, with Born charges found by perturbation theory with r²SCAN.", "The strongest bonds set the cubic forces' share, which says little of a loosely held atom.", "The carriers' medians are weighted by the heat that each mode carries, and that of the free path needn't be the product of the other two. These medians follow whichever modes still carry the heat, so more scattering can raise them.", "Branches are counted from the lowest at each wavevector.", "The phonons' mesh has 1,210 wavevectors, and a listed mode's share of the heat is that of all its equivalent wavevectors together. The modes nearest Γ also stand for the longer waves that the mesh misses, so their shares, and those of the lowest frequencies, depend on the mesh. The four-phonon rates are sampled at random, so the lifetime and share of a mode that is scattered mostly that way can be far off.", "Tunnelling between branches is in the conductivity, and is left out of the shares of the heat and of the medians.", "The grains' walls are taken to scatter every phonon. The values by axis within one grain have the bulk crystal's tunnelling.", "An element's sites are numbered in the order in which the structure lists them.", "Wavevectors q are in the reciprocal axes of the conventional cell.", "The values leave out spin–orbit coupling.", "The remaining notes are on the crystal's structure and ground state.", "r²SCAN puts Cu's and Ag's filled d levels too high, so such a compound's gap is typically 0.6 to 1.1 eV too narrow, and can close."], "caution": "Some of these results are doubtful; see the notes after them.", "values": {"conductivity_W_per_m_K": 0.82, "conductivity_by_axis_W_per_m_K": {"a": 0.94, "b": 0.94, "c": 0.59}, "isotopically_pure_conductivity_W_per_m_K": 0.83, "conductivity_in_100_nm_grains_W_per_m_K": 0.63, "conductivity_by_axis_within_one_100_nm_grain_W_per_m_K": {"a": 0.72, "b": 0.72, "c": 0.45}, "frequency_below_which_heat_is_carried_in_100_nm_grains_cm-1": {"50%": 40, "90%": 183}, "percent_of_heat_by_the_lowest_three_branches_in_100_nm_grains": 50, "lattice_thermal_diffusivity_mm2_per_s": 0.44, "isochoric_heat_capacity_MJ_per_m3_K": 1.87, "heat_carriers": {"median_free_path_nm": 22, "median_speed_km_per_s": 1.7, "median_lifetime_ps": 9.9, "percent_of_heat_capacity_that_carries_half_the_heat": 0.32}, "frequency_below_which_heat_is_carried_cm-1": {"50%": 25, "90%": 167}, "percent_of_heat_by_frequency_cm-1": {"0 to 25": 49, "25 to 50": 27, "50 to 75": 9, "75 to 100": 3, "100 to 125": 1, "125 to 150": 0, "150 to 175": 2, "175 to 200": 3, "200 to 225": 1, "over 225": 5}, "percent_of_heat_by_branch": {"1": 20, "2": 21, "3": 21, "4": 5, "5": 12, "6": 5, "7 to 24": 16}, "modes_that_carry_the_most_heat": [{"branch": 3, "at": "q = (1/11, 0, 0)", "equivalent_wavevectors": 4, "frequency_cm-1": 23, "speed_km_per_s": 4.0, "lifetime_ps": 31, "percent_of_heat": 10.9}, {"branch": 2, "at": "q = (1/11, 0, 0)", "equivalent_wavevectors": 4, "frequency_cm-1": 13, "speed_km_per_s": 2.2, "lifetime_ps": 52, "percent_of_heat": 5.6}, {"branch": 3, "at": "q = (0, 0, 1/5)", "equivalent_wavevectors": 2, "frequency_cm-1": 24, "speed_km_per_s": 3.2, "lifetime_ps": 31, "percent_of_heat": 4.4}, {"branch": 1, "at": "q = (1/11, 0, 0)", "equivalent_wavevectors": 4, "frequency_cm-1": 12, "speed_km_per_s": 2.0, "lifetime_ps": 49, "percent_of_heat": 4.4}, {"branch": 1, "at": "q = (1/11, 1/11, 0)", "equivalent_wavevectors": 4, "frequency_cm-1": 14, "speed_km_per_s": 1.7, "lifetime_ps": 71, "percent_of_heat": 3.9}, {"branch": 1, "at": "q = (1/11, 0, 1/5)", "equivalent_wavevectors": 8, "frequency_cm-1": 13, "speed_km_per_s": 1.4, "lifetime_ps": 38, "percent_of_heat": 3.2}, {"branch": 2, "at": "q = (1/11, 0, 1/5)", "equivalent_wavevectors": 8, "frequency_cm-1": 20, "speed_km_per_s": 2.1, "lifetime_ps": 13, "percent_of_heat": 2.5}, {"branch": 3, "at": "q = (1/11, 0, 1/5)", "equivalent_wavevectors": 8, "frequency_cm-1": 32, "speed_km_per_s": 2.5, "lifetime_ps": 8.5, "percent_of_heat": 2.3}], "heat_capacity_weighted_anharmonic_linewidth_percent_of_frequency": 5.1, "cubic_forces_at_classical_thermal_displacements_percent_of_harmonic": 20, "four_phonon_percent_of_heat_carrying_phonons_scattering": 29, "tunnelling_percent_of_conductivity": 18}, "structure": {"cell": {"a": 5.493, "c": 10.195}, "sites": [["Cu", "2a", 0, 0, 0], ["Hg", "2b", 0, 0, 0.5], ["Hg", "2c", 0, 0.5, 0.25], ["B", "2d", 0, 0.5, 0.75], ["S", "8g", 0.1786, 0.2794, 0.8638]], "relaxed_in": "r²SCAN", "starting_structure": "a calculated one from the Alexandria database"}, "ground_state": {"method": "r²SCAN", "program": "dft", "energy_above_hull_meV_per_atom": 34, "magnetic_order": "none"}, "notes_on_the_results": {"notes": ["The conductivity would be 44% higher without four-phonon scattering, and unchanged in the relaxation-time approximation.", "Our own correction for the longest sound waves, which phono3py's mesh samples poorly, gives 15% of the conductivity.", "Tunnelling isn't calculated again for the mean values without four-phonon scattering, with one isotope of each element and in grains, but is held at 0.15 W/(m K).", "By the fitted force constants, the lowest optical mode at Γ is 36 cm⁻¹, moving the atoms mostly perpendicular to c, with 86% of its kinetic energy on Hg (49% on Hg2 and 37% on Hg1); and the lowest mode of the waves that double the cell, at the zone-boundary point q = (0, 0, 1), is 27 cm⁻¹, moving the atoms mostly perpendicular to c, with 92% of its kinetic energy on Hg (47% on Hg1 and 45% on Hg2). Under 40 cm⁻¹ the fit can be off by tens of cm⁻¹, and can hide a weak instability.", "At 300 K its phonons are strongly damped. Heat then also shifts their frequencies, which is left out, and can change the value by a third or more.", "A separate calculation of its harmonic spectrum, by frozen waves, found no imaginary mode at its own wavevectors."]}, "run_times": {"this_property": ["Drawing of randomly displaced supercells: 1 s on 4 vCPUs (Intel Xeon).", "r²SCAN single point, 140 runs: from 19 s (24 atoms, 32 k-points) to 4.6 min (32 atoms, 36 k-points) on 4 vCPUs, summing to 2.7 h.", "r²SCAN single point, 8 runs (40 atoms): from 3 s (36 k-points) to 4 s (72 k-points) on one H100 GPU, summing to 27 s.", "r²SCAN single point, 34 runs: from 8 s (24 atoms, 45 k-points) to 56 s (32 atoms, 48 k-points) on 16 vCPUs, summing to 12 min.", "r²SCAN DFPT permittivity and Born charges with their ground state (8 atoms, 245 k-points, further k-points of its own for the field's response): 92 s on 16 vCPUs (AMD EPYC).", "phono3py and FourPhonon, phonon Boltzmann transport with three-phonon scattering and randomly sampled four-phonon processes, after a fit of force constants to given forces (8 atoms, 1,210 three-phonon q-points): 2.3 min on 16 vCPUs (Intel Xeon).", "Together these used 15 vCPU-hours and 27 s of an H100."]}}